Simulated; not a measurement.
{"formula": "Cs2PbBr2F2", "space_group": "I4/mmm", "property": "refractive index and optical absorption", "method": {"name": "r²SCAN with spin–orbit coupling, by independent particles, with the shift that would give HSE06's gap without the coupling, and without excitons, local fields or phonons", "program": "dft", "known_error": "In our tests it missed 15 measured gaps of compounds of Tl, Pb or Bi by 0.4 eV on average, mostly too low, and eight refractive indices were 4% too high."}, "notes": ["Each transition is smeared by 0.1 eV, which limits how well an onset is placed.", "In our tests on five halides of Tl or Pb, HSE06's gap with the coupling was 0.4 to 1.0 eV narrower than the measured one.", "The remaining notes are on the crystal's structure and ground state.", "Without spin–orbit coupling, the gap in r²SCAN+rVV10 of a halide of Tl or Pb is typically about 10% too narrow.", "With spin–orbit coupling a gap in r²SCAN+rVV10 is usually too narrow, so it needn't be nearer the real one than the gap without."], "values": {"refractive_index_at_long_wavelengths": 1.82, "electronic_permittivity": 3.31, "refractive_index_at_589_nm": 1.88, "refractive_index_at_589_nm_by_polarisation": {"across c": 1.8, "along c": 2.03}, "birefringence_at_long_wavelengths": 0.191, "birefringence_at_589_nm": 0.233, "abbe_number": 18, "onset_of_direct_absorption_at_1_per_μm_eV": 3.34, "onset_above_band_gap_eV": 0.0, "onset_of_direct_absorption_at_10_per_μm_eV": 4.36, "direct_absorption_at_589_nm_per_μm": 0, "efficiency_of_an_ideal_solar_cell_0.5_μm_thick_by_direct_absorption_percent": 2.0}, "structure": {"cell": {"a": 4.929, "c": 17.57}, "sites": [["Cs", "4e", 0, 0, 0.3763], ["Pb", "2a", 0, 0, 0], ["Br", "4e", 0, 0, 0.1718], ["F", "4c", 0, 0.5, 0]], "relaxed_in": "r²SCAN+rVV10", "starting_structure": "a calculated one from the Alexandria database"}, "ground_state": {"method": "r²SCAN+rVV10", "program": "dft", "energy_above_hull_meV_per_atom": 40, "magnetic_order": "none"}, "notes_on_the_results": {"notes": ["Every transition is moved up by 0.57 eV, which without the coupling would make the least direct gap 4.21 eV, as in HSE06. The coupling narrows r²SCAN's least direct gap by 0.87 eV, to 2.77 eV, which the shift makes 3.34 eV. It narrows r²SCAN's band gap by 0.87 eV, and the same change turns the 4.21 eV in HSE06 into 3.34 eV.", "All polarisations reach 1 per μm together, at 3.34 eV.", "Up to 10 eV, the mean ε₂, smoothed by 0.1 eV, has peaks of 3.1 at 5.9 eV, 2.4 at 7.8 eV, 2.9 at 8.5 eV and 3.2 at 9.5 eV.", "Without the coupling, by the same functional and shift, absorption would reach 1 per μm at 4.21 eV, which is at its band gap of 4.21 eV; the spread between polarisations would be 0.78 eV; the index at 589 nm would be 1.84; the Abbe number would be 25.2; a film's efficiency would be 0.0%."]}, "run_times": {"this_property": ["r²SCAN single point, 2 runs (7 atoms): 6 s (75 k-points) and 13 s (243 k-points) on 4 vCPUs (Intel Xeon).", "r²SCAN single point with band energies, 3 runs (7 atoms, 75 k-points): from 7 s (bands at 10 k-points) to 15 s (bands at 51 k-points) on 4 vCPUs (Intel Xeon), summing to 30 s.", "HSE06 single point with band energies (7 atoms, 32 k-points, bands at 2 k-points): 12 s on 16 vCPUs (Intel Xeon).", "r²SCAN+SOC single point with band energies (7 atoms, 75 k-points, with a search for the band edges over many further k-points): 9 s on 16 vCPUs (Intel Xeon).", "r²SCAN+SOC single point with independent-particle optics (7 atoms, 64 k-points, 8,000-point k-mesh for the optics, 136 bands): 7.6 min on 16 vCPUs (Intel Xeon).", "r²SCAN single point with independent-particle optics (7 atoms, 64 k-points, 8,000-point k-mesh for the optics, 68 bands): 35 s on 16 vCPUs (Intel Xeon).", "r²SCAN single point with independent-particle optics (7 atoms, 72 k-points, 68 bands, k·p interpolation between the k-points): 23 s on 4 vCPUs (Intel Xeon).", "Together these used 2.4 vCPU-hours."]}}